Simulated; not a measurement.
{"formula": "Ba3Cr2O8", "space_group": "Cc", "property": "electric field gradients and quadrupole couplings", "method": {"name": "r²SCAN+U (U = 1 eV on Cr)", "program": "dft", "known_error": "In our tests on 74 crystals, none a known magnet or with a U, 83 quadrupole couplings lay typically 10% from the measured ones, but small ones can be far off, and in four salts with nearly degenerate d orbitals Fe's Mössbauer splittings were mostly 1.6 to 3 times too large."}, "notes": ["The gradients are for atoms at rest. Vzz is the tensor's principal value of largest size. A coupling is the size of eQVzz/h, for the isotope's tabulated quadrupole moment Q (Stone, IAEA, INDC(NDS)-0833, 2021). A site's number counts its element's sites in the structure's order.", "The gradients are those of the magnetic state, whose order, uneven filling of the orbitals or slight distortion can give a site a gradient or an asymmetry that the structure's symmetry forbids. Where it makes a site's atoms differ, the largest is given. An NQR line leaves out the hyperfine field of that order, which would split it.", "The remaining notes are on the crystal's structure and ground state.", "r²SCAN+U can choose the wrong magnetic order, or give one to a crystal that really has none."], "caution": "The crystal's structure or ground state is in some doubt; see the notes after the results.", "values": {"sites": {"Ba1": {"Vzz_1e21_V_per_m2": -19.3, "asymmetry": 0.03, "isotope": "137Ba", "quadrupole_coupling_size_MHz": 110, "highest_NQR_line_MHz": 55.1}, "Ba2": {"Vzz_1e21_V_per_m2": -7.39, "asymmetry": 0.45, "isotope": "137Ba", "quadrupole_coupling_size_MHz": 42.2, "highest_NQR_line_MHz": 21.8}, "Ba3": {"Vzz_1e21_V_per_m2": -7.41, "asymmetry": 0.3, "isotope": "137Ba", "quadrupole_coupling_size_MHz": 42.3, "highest_NQR_line_MHz": 21.5}, "Cr1": {"Vzz_1e21_V_per_m2": 8.48, "asymmetry": 0.47, "isotope": "53Cr", "quadrupole_coupling_size_MHz": 30.8, "highest_NQR_line_MHz": 15.9}, "Cr2": {"Vzz_1e21_V_per_m2": 8.81, "asymmetry": 0.21, "isotope": "53Cr", "quadrupole_coupling_size_MHz": 32.0, "highest_NQR_line_MHz": 16.1}, "O1": {"Vzz_1e21_V_per_m2": 4.02, "asymmetry": 0.71, "Vzz_axis": "towards a neighbouring Cr", "isotope": "17O", "quadrupole_coupling_size_MHz": 2.49, "highest_NQR_line_MHz": 0.69}, "O2": {"Vzz_1e21_V_per_m2": -4.8, "asymmetry": 0.56, "Vzz_axis": "at 89° to its shortest bond (to Cr)", "isotope": "17O", "quadrupole_coupling_size_MHz": 2.97, "highest_NQR_line_MHz": 0.846}, "O3": {"Vzz_1e21_V_per_m2": 4.02, "asymmetry": 0.76, "Vzz_axis": "towards a neighbouring Cr", "isotope": "17O", "quadrupole_coupling_size_MHz": 2.49, "highest_NQR_line_MHz": 0.685}, "O4": {"Vzz_1e21_V_per_m2": -3.95, "asymmetry": 0.54, "Vzz_axis": "at 89° to its shortest bond (to Cr)", "isotope": "17O", "quadrupole_coupling_size_MHz": 2.44, "highest_NQR_line_MHz": 0.697}, "O5": {"Vzz_1e21_V_per_m2": -3.95, "asymmetry": 0.54, "Vzz_axis": "at 89° to its shortest bond (to Cr)", "isotope": "17O", "quadrupole_coupling_size_MHz": 2.44, "highest_NQR_line_MHz": 0.697}, "O6": {"Vzz_1e21_V_per_m2": -4.84, "asymmetry": 0.55, "Vzz_axis": "at 89° to its shortest bond (to Cr)", "isotope": "17O", "quadrupole_coupling_size_MHz": 3.0, "highest_NQR_line_MHz": 0.854}, "O7": {"Vzz_1e21_V_per_m2": -4.73, "asymmetry": 0.43, "Vzz_axis": "at 88° to its shortest bond (to Cr)", "isotope": "17O", "quadrupole_coupling_size_MHz": 2.93, "highest_NQR_line_MHz": 0.849}, "O8": {"Vzz_1e21_V_per_m2": -4.73, "asymmetry": 0.44, "Vzz_axis": "at 88° to its shortest bond (to Cr)", "isotope": "17O", "quadrupole_coupling_size_MHz": 2.93, "highest_NQR_line_MHz": 0.848}}}, "structure": {"cell": {"a": 9.961, "b": 5.748, "c": 14.628, "beta": 103.05}, "sites": [["Ba", "4a", 0, 0.238, 0], ["Ba", "4a", 0.0916, 0.2512, 0.3088], ["Ba", "4a", 0.3861, 0.2512, 0.1911], ["Cr", "4a", 0.1922, 0.2483, 0.6102], ["Cr", "4a", 0.2854, 0.2507, 0.8897], ["O", "4a", 0.1112, 0.2495, 0.8461], ["O", "4a", 0.1285, 0.4928, 0.651], ["O", "4a", 0.1287, 0.0078, 0.6546], ["O", "4a", 0.138, 0.2288, 0.4929], ["O", "4a", 0.3084, 0.2674, 0.0071], ["O", "4a", 0.3548, 0.4875, 0.8473], ["O", "4a", 0.3555, 0.0099, 0.8516], ["O", "4a", 0.3666, 0.2523, 0.6494]], "relaxed_in": "r²SCAN+U (U = 1 eV on Cr)", "starting_structure": "a calculated one from the Materials Project"}, "ground_state": {"method": "r²SCAN+U", "program": "dft", "energy_above_hull_meV_per_atom": 0, "magnetic_order": "ferromagnetic"}, "notes_on_the_results": {"notes": ["By Löwdin's projections, O2's p orbital along the axis of Vzz holds 1.71 electrons, and the two across it 1.57 each on average; O6's p orbital along the axis of Vzz holds 1.71 electrons, and the two across it 1.57 each on average; O7's p orbital along the axis of Vzz holds 1.71 electrons, and the two across it 1.57 each on average. These counts move charge from anions to cations, so they compare only between sites with like neighbours, and to about 0.03 electron. In our tests an imbalance of under 0.2 electron followed the gradient poorly.", "The remaining notes are on the crystal's structure and ground state.", "The crystal's relaxation began in space group P1 with 26 atoms in the primitive cell, and ended within 0.03 Å of the higher symmetry of space group Cc.", "The electrons with a U may settle in several states, and this is the lowest that a search found in this cell.", "In our tests on oxides of tetravalent or pentavalent Cr, so narrow a gap in r²SCAN with a U was typically a quarter of HSE06's. So it may be several times too narrow, though the only one that we could set against measurement was too wide."]}, "run_times": {"this_property": ["r²SCAN+U single point with electric field gradients (26 atoms, 112 k-points, spin-polarised): 2.2 min on 16 vCPUs (AMD EPYC).", "r²SCAN+U single point (26 atoms, 112 k-points, spin-polarised): 2.4 min on 16 vCPUs (AMD EPYC).", "Together these used 74 vCPU-minutes."]}}